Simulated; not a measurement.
{"formula": "SrLaSi4N7", "space_group": "P6_3mc", "property": "refractive index and optical absorption", "method": {"name": "r²SCAN by independent particles, moved to HSE06's gap, without excitons, local fields, phonons or spin–orbit coupling", "program": "dft", "known_error": "In our tests on 54 crystals with direct gaps over 1.2 eV, it missed the refractive index measured below the gap by 3% on average, while Abbe numbers were about a quarter too high, and absorption near the edge was often only half the measured."}, "notes": ["r²SCAN misplaces the f levels of La, so the transitions from or to them are unreliable.", "The onsets share the error of HSE06's gap. In our tests on 150 semiconductors to which it gave 1 to 4 eV, HSE06 missed the measured gap by 0.3 eV on average, and was up to about 1 eV too narrow in ionic ones.", "The remaining notes are on the crystal's structure and ground state.", "The gap in r²SCAN is typically 20 to 30% too narrow, by our tests."], "values": {"refractive_index_at_long_wavelengths": 2.14, "electronic_permittivity": 4.57, "refractive_index_at_589_nm": 2.19, "refractive_index_at_589_nm_by_polarisation": {"across c": 2.19, "along c": 2.2}, "birefringence_at_long_wavelengths": 0.01, "birefringence_at_589_nm": 0.013, "abbe_number": 32, "onset_of_direct_absorption_at_1_per_μm_eV": 4.64, "onset_above_band_gap_eV": 0.98, "onset_of_direct_absorption_at_10_per_μm_eV": 5.12, "direct_absorption_at_589_nm_per_μm": 0, "efficiency_of_an_ideal_solar_cell_0.5_μm_thick_by_direct_absorption_percent": 0.0}, "structure": {"cell": {"a": 6.14, "c": 10.067}, "sites": [["Sr", "2b", "1/3", "2/3", 0], ["La", "2b", "1/3", "2/3", 0.363], ["Si", "2a", 0, 0, 0.4424], ["Si", "6c", 0.1744, 0.8256, 0.671], ["N", "2a", 0, 0, 0.253], ["N", "6c", 0.1483, 0.8517, 0.5041], ["N", "6c", 0.4849, 0.5151, 0.717]], "relaxed_in": "r²SCAN", "starting_structure": "a guess, made by putting other elements into another crystal's structure, and relaxing or resizing it with learned potentials"}, "ground_state": {"method": "r²SCAN", "program": "dft", "energy_above_hull_meV_per_atom": 115, "magnetic_order": "none"}, "notes_on_the_results": {"notes": ["Every transition is moved up by 0.74 eV, which makes the least direct gap 3.81 eV, as in HSE06. The band gap in HSE06 is 3.66 eV, and without phonons nothing is absorbed between the two.", "The transition across r²SCAN's least direct gap, at Γ, is forbidden or nearly so: its Kane energy 2|p|²/m is under 0.01 eV. The first transition at that point whose mean Kane energy is 1 eV or more lies 0.99 eV higher.", "Direct absorption that is under 1 per μm, but can still matter in a thick piece, begins at the least direct gap of 3.81 eV.", "The polarisations' onsets lie close together: their spread, from where one reaches 1 per μm to where all do, is 0.07 eV.", "Up to 11 eV, the mean ε₂, smoothed by 0.1 eV, has peaks of 5.8 at 7.1 eV, 5.7 at 8.3 eV and 5.6 at 9.7 eV."]}, "run_times": {"this_property": ["HSE06 single point with band energies (26 atoms, 48 k-points, bands at 4 k-points): 37 s on 16 vCPUs (AMD EPYC).", "r²SCAN single point with independent-particle optics (26 atoms, 75 k-points, 179 bands, k·p interpolation between the k-points): 68 s on 4 vCPUs (AMD EPYC).", "r²SCAN single point with independent-particle optics (26 atoms, 75 k-points, 1 k-point for the optics, 74 empty bands): 23 s on 4 vCPUs (AMD EPYC).", "Together these used 16 vCPU-minutes."]}}